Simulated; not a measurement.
{"formula": "CuTeSe4", "space_group": "P2/c", "property": "band gap", "method": {"name": "HSE06, without phonons or spin–orbit coupling, but for the values that name the coupling", "program": "dft", "known_error": "In our tests HSE06 closed several narrow gaps, of up to 0.3 eV, and an optical one of 0.75 eV. A zero can also be false where the real crystal has a lower symmetry."}, "notes": ["The calculation keeps the crystal's symmetry, so it could miss a gap that needs orbitals or charges to order, or atoms to pair."], "values": {"band_gap_eV": 0.0, "band_gap_with_spin_orbit_eV": 0.0}, "structure": {"cell": {"a": 5.216, "b": 7.686, "c": 8.012, "beta": 108.9}, "sites": [["Cu", "2e", 0, 0.2449, 0.25], ["Te", "2f", 0.5, 0.7122, 0.25], ["Se", "4g", 0.1964, 0.4235, 0.0806], ["Se", "4g", 0.2141, 0.0467, 0.4859]], "relaxed_in": "r²SCAN+rVV10", "starting_structure": "a calculated one from the Alexandria database"}, "ground_state": {"method": "r²SCAN+rVV10", "program": "dft", "energy_above_hull_meV_per_atom": 120, "band_gap_eV": 0.0, "band_gap_with_spin_orbit_eV": 0.0, "magnetic_order": "none"}, "notes_on_the_results": {"notes": ["When HSE06 is made self-consistent with spin–orbit coupling, there is still no gap."]}, "run_times": {"this_property": ["HSE06 single point with band energies (12 atoms, 48 k-points, bands at 7 k-points): 40 s on 16 vCPUs (AMD EPYC).", "HSE06 single point (12 atoms, 48 k-points): 33 s on 16 vCPUs (AMD EPYC).", "r²SCAN+SOC single point with band energies (12 atoms, 90 k-points, with a search for the band edges over many further k-points): 53 s on 16 vCPUs (AMD EPYC).", "HSE06+SOC single point with band energies (12 atoms, 48 k-points, bands at 2 k-points): 6.0 min on 16 vCPUs (AMD EPYC).", "r²SCAN single point (12 atoms, 45 k-points): 12 s on 4 vCPUs (AMD EPYC).", "r²SCAN single point (12 atoms, 300 k-points): 18 s on 16 vCPUs (AMD EPYC).", "r²SCAN single point with band energies (12 atoms, 144 k-points, bands at 220 k-points): 28 s on 16 vCPUs (AMD EPYC).", "Together these used 2.4 vCPU-hours."]}}